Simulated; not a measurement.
{"title": "Dissociative adsorption, on bare α-Al₂O₃(0001): Si(OEt)₄ dissociates at its bond to OEt", "sort": "dissociative adsorption", "process": "Steps of this sort occur in chemical vapour and atomic layer deposition. These molecules and this surface are one of many combinations that were calculated for comparison, and need not be a working process.", "equation": "Si(OEt)₄ → Si(OEt)₃* + OEt*", "notation": "A star marks what is bound to the surface. OEt is ethoxo.", "surface": "bare α-Al₂O₃(0001)", "molecules": ["Si(OEt)₄, tetraethoxysilane (TEOS)"], "series": [{"series": "on several surfaces: Si(OEt)₄ dissociates at its bond to OEt", "what_changes": "the surface", "here": "bare α-Al₂O₃(0001)"}, {"series": "on bare α-Al₂O₃(0001): SiL₄ dissociates at its bond to L", "what_changes": "the ligand L", "here": "OEt"}], "method": {"slab": "The slab was cut from the bulk crystal, with 4 Al–O₃–Al layers, of which the lowest is held. Its back is bare and relaxed. The cell has r²SCAN+rVV10's own lattice constants. For this record DFT relaxed all but the 35 held atoms of the slab's 140 (Al₅₆O₈₄), in a periodic cell of 12.58 by 12.58 Å at 120° (1.37 nm²) that is 27.5 Å high. Any DFT that went into making the slab beforehand, as for its lattice constants, was done in our DFT code, another plane-wave PAW code.", "dft": "Plane-wave PAW DFT in VASP 6.6.1, with a cutoff of 500 eV, the Γ point alone, Gaussian smearing of 0.01 eV and a dipole correction. Each gas is one molecule in a box, at the same cutoff. The PAW datasets are VASP's Al, C_GW_new, H_GW, O_GW_new and Si, whose projectors are applied in real space on slabs. Structures were converged on r²SCAN+rVV10's own forces, to 0.03 eV/Å unless a doubt says otherwise, by our optimiser, in which a learned potential only chooses the next point. Each energy is then a single point from a fresh start, with its total moment held at a whole number. Where a closed shell on a slab had orbitals that polarise easily, or a narrow gap, a start with opposed moments was tried too, and a triplet if that won, if the gap was narrow or, in r²SCAN+rVV10, if one atom had filled and empty levels close together. A molecule with a small gap was tried at other total moments. Other methods began from r²SCAN+rVV10's moments, and on a slab kept an open shell's total. The lowest state is given, and that search can miss a lower one. The values in HSE06-D3(BJ), rev-vdW-DF2 and RPBE are such single points on r²SCAN+rVV10's structures, and not those methods' own minima or saddles. RPBE has no dispersion term, so can put a state that dispersion binds, as it does a large adsorbed molecule, far too high. Short launches in RPBE start each run, seed its spins, and print the charges of r²SCAN+rVV10's orbitals, which they then hold still. Their energies and forces, of which VASP can warn, aren't used.", "search": "Paths were searched with the potential PET-MAD (PET-MAD-S 1.6, learned from r²SCAN without spin), with D3(BJ) added. From 6 choices of reacting atoms it relaxed 224 poses with the bonds half made, tried to climb from 44 of them to saddles, and drove the bonds from 20 other starts, and found 15 paths, repeats included. The choices were of these sorts: with the molecule's Si brought to an O atom bonded to three Al, and its O to an Al atom bonded to three O, across the bond between those; with the molecule's Si brought to an O atom bonded to three Al, and its O to an Al atom bonded to three O. A second learned potential made 190 further searches for saddles and relaxed 200 poses of the adsorbed gas. 5 of the lowest paths were then tried in DFT. The record gives one that runs downhill from the gas if there is one, and otherwise the lowest, preferring those without side reactions. Each saddle has a negative curvature in DFT, and was followed down on both sides. A lower path, or another reaction altogether, may exist. Any barrier between the gas and the path's start wasn't searched for in DFT."}, "known_errors": ["This sort of step missed our check against measurements. Against 2 measured activation energies of water's and methanol's sticking on Si(001), with zero-point terms added, r²SCAN+rVV10 was off by 0.45 eV on average (123% of their mean size), and too low in each. On the same structures the error was 0.27 eV (74%) in HSE06-D3(BJ), 0.33 eV (92%) in rev-vdW-DF2, 0.15 eV (40%) in RPBE. An apparent activation energy of sticking is only a rough measure of the saddle's energy from the gas. No precursor was checked. These checks, and any counts of repeated searches, are from calculations in our DFT code, another code. On our DFT code's structures for 81 cases, VASP's barriers and energies differed from that code's by a mean 0.016 eV in r²SCAN+rVV10 (1.4% of their mean size), by 0.009 eV or less in HSE06-D3(BJ) and RPBE (under 1%), and by 0.031 eV in rev-vdW-DF2 (3%). In the 38 quickest of 64 cases that were repeated whole, r²SCAN+rVV10's values differed by a median 0.013 eV (1%). But three of those searches ended with another path or site, and had values up to fourfold, or 1.5 eV, apart.", "In 97 random steps of this kind, searched with one potential, a second search with twice the tries found a path more than 0.1 eV lower, or one with no barrier, in 16, where barriers averaged 0.9 eV. Three slower ones hadn't ended, and neither search can find a mechanism that wasn't among its routes.", "In our DFT code, a finer k-mesh moved barriers and reaction energies by under 0.01 eV on average (under 1%), and by 0.17 eV at most.", "Energies are electronic ones, extrapolated to no smearing, with no zero-point, thermal or entropy terms and no spin–orbit coupling. They hold for this slab and coverage, and the slab's size wasn't varied for this case."], "doubts": ["Some of these results are doubtful; see the notes after them."], "reacting_bonds": {"site_and_mechanism": "with the molecule's Si brought to an O atom bonded to three Al, and its O to an Al atom bonded to three O", "bonds_to_form": ["Si141–O125", "O152–Al134"], "bonds_to_break": ["Si141–O152"]}, "outcome": "One saddle was found on the path.", "values": [{"quantity": "barrier", "definition": "The energy of the saddle less that of the adsorbed complex. The path itself starts 0.11 eV above the latter, and no barrier between those two was calculated.", "eV": null}, {"quantity": "saddle's energy from the gas", "definition": "The energy of the saddle less that of the reactants apart. It's negative where the saddle lies below the gas's level.", "eV": null}, {"quantity": "reverse barrier", "definition": "The energy of the saddle less that of the path's end.", "eV": null}, {"quantity": "adsorption energy", "definition": "The energy of the adsorbed complex less that of the reactants apart. It's negative where the gas binds. In that state O125–Si141 formed already, though none of the step's bonds has parted. The value includes a change of the surface's own, in which Al104–O125 parted. Only places near the reacting sites were searched.", "eV": {"r²SCAN+rVV10": -3.46, "HSE06-D3(BJ)": -3.55, "rev-vdW-DF2": -3.1, "RPBE": -0.65}, "agreement": "The slab's 3 methods with dispersion agree on the sign, and span 0.45 eV, or 13% of r²SCAN+rVV10's value. RPBE, without dispersion, has the same sign as r²SCAN+rVV10."}, {"quantity": "reaction energy", "definition": "The energy of the path's end less that of the reactants apart. It's negative where the step releases energy. The product is the minimum in which this path ends, and may not be the lowest.", "eV": {"r²SCAN+rVV10": -2.9, "HSE06-D3(BJ)": -3.05, "rev-vdW-DF2": -2.67, "RPBE": -0.68}, "agreement": "The slab's 3 methods with dispersion agree on the sign, and span 0.38 eV, or 13% of r²SCAN+rVV10's value. RPBE, without dispersion, has the same sign as r²SCAN+rVV10."}, {"quantity": "reaction energy to the lowest product found", "definition": "The same equation's energy, to the lowest product of a separate search over sites and conformers, which a learned potential proposed and DFT relaxed. No path to that product was calculated. This case's series take this value. Its route or site, before it relaxed: with the molecule's Si brought to an O atom bonded to three Al, and its O to an Al atom bonded to three O. In it O125 is bonded to Al138, Si141, Al111 and Al104; Al134 is bonded to O152, O121, O113, O132 and O144; Si141 is bonded to O144, O132, O118, O125, O160, O168 and Al104; O152 is bonded to C151 and Al134.", "eV": {"r²SCAN+rVV10": -4.73, "HSE06-D3(BJ)": -4.82, "rev-vdW-DF2": -4.47, "RPBE": -1.81}, "agreement": "The slab's 3 methods with dispersion agree on the sign, and span 0.35 eV, or 7% of r²SCAN+rVV10's value. RPBE, without dispersion, has the same sign as r²SCAN+rVV10."}], "notes": ["Where two minima follow each other on the path, the saddle between them wasn't located. They can differ in conformation or in bonding.", "No rate is given, since the barrier or the vibrations that were calculated don't support one.", "HSE06-D3(BJ)'s exact exchange is on VASP's coarser grid (PRECFOCK = Fast). "], "states": {"about": "All of these are r²SCAN+rVV10's, unless a key names another method. An atom's number is its place in the cell, and a bonded neighbour is any atom within about 1.3 times the sum of the covalent radii, which at a saddle can be a mere contact. Energies count from the surface before the step, with any arriving gas far away. An imaginary wavenumber is from DFT's curvature along a direction that the optimiser's model gave, so its size is roughly a lower limit. Stiff vibrations are the harmonic ones above 1300 cm⁻¹, of the atoms around the reacting bonds alone. A slab's gap and edges are those of the whole thin slab at its k-points, surface states and underside included, so they aren't the material's own. Where a molecule has no bound empty level, its LUMO is a state of its box. The dipole is the whole cell's, and is positive where its positive end is on top. Bader's charges are from VASP's smooth valence density, in basins that critic2 found, and in tests lay up to 0.23 e from those of our DFT code (about 6% of Si's, and 10% of H's). ", "in_order": [{"state": "the surface before the step", "is": "a minimum", "bonded_neighbours_Å": {"O125": "Al138 1.69, Al111 1.80, Al104 1.89", "Al134": "O113 1.69, O121 1.69, O132 1.69, Al71 3.17"}, "bader_charges_e": {"O125": -1.64, "Al134": 2.45}, "gap_eV": {"r²SCAN+rVV10": 5.36, "HSE06-D3(BJ)": 6.16}, "band_edges_from_the_vacuum_eV": {"r²SCAN+rVV10": {"highest_filled": -6.7, "lowest_empty": -1.34}, "HSE06-D3(BJ)": {"highest_filled": -7.43, "lowest_empty": -1.27}}, "dipole_e_Å": -0.02}, {"state": "the arriving gas", "is": "a molecule of SiC₈H₂₀O₄", "lengths_Å": {"Si141–O152": 1.63}, "stiff_vibrations_per_cm": [1391, 1501, 3013, 3058], "bonded_neighbours_Å": {"Si141": "O160 1.63, O144 1.63, O168 1.63, O152 1.63", "O152": "C151 1.43, Si141 1.63"}, "bader_charges_e": {"Si141": 3.21, "O152": -1.39}, "homo_lumo_gap_eV": {"r²SCAN+rVV10": 6.52, "HSE06-D3(BJ)": 7.1}}, {"state": "the adsorbed complex", "is": "a minimum off the path, the lowest that was found with the gas whole, which may lie at another site", "energy_eV": -3.46, "lengths_Å": {"Si141–O152": 1.65, "O168–Al138": 1.78, "Si141–O125": 1.71}, "stiff_vibrations_per_cm": [1402, 1508, 2997, 3066], "bonded_neighbours_Å": {"O125": "Si141 1.71, Al138 1.84, Al111 1.99", "Al138": "O117 1.71, O129 1.71, O168 1.78, O125 1.84", "Si141": "O160 1.65, O152 1.65, O125 1.71, O144 1.83, O168 1.88", "O152": "C151 1.42, Si141 1.65", "O168": "C167 1.43, Al138 1.78, Si141 1.88"}, "bader_charges_e": {"O125": -1.65, "Al138": 2.48, "Si141": 3.22, "O152": -1.38, "O168": -1.43, "sum over the atoms from the gas": -0.04}, "gap_eV": {"r²SCAN+rVV10": 5.23, "HSE06-D3(BJ)": 5.89}, "dipole_e_Å": 0.63, "other_bonds_since_the_reactants": "Al134–C150, Al138–O168 and Al139–O144 formed, and Al104–O125 parted"}, {"state": "the path's start", "is": "a minimum", "energy_eV": -3.35, "lengths_Å": {"Si141–O125": 1.72, "O152–Al134": 3.69, "Si141–O152": 1.65}, "other_bonds_since_the_reactants": "Al134–C150, Al138–O144 and Al139–O160 formed, and Al104–O125 parted"}, {"state": "intermediate 1", "is": "a minimum", "energy_eV": -2.94, "lengths_Å": {"Si141–O125": 1.73, "O152–Al134": 2.12, "Si141–O152": 1.77}, "other_bonds_since_the_reactants": "Al138–O144 and Al139–O160 formed, and Al104–O125 parted"}, {"state": "the saddle", "is": "a saddle", "lengths_Å": {"Si141–O125": 1.66, "O152–Al134": 1.83, "Si141–O152": 2.7}, "angles_deg": {"O152–Si141–O125": 113, "Si141–O152–Al134": 114}, "stiff_vibrations_per_cm": [1374, 1494, 2935, 2965], "bonded_neighbours_Å": {"O125": "Si141 1.66, Al138 1.83, Al111 1.95", "Al134": "O121 1.75, O132 1.75, O113 1.78, O152 1.83", "Si141": "O168 1.63, O125 1.66, O160 1.71, O144 1.73", "O152": "C151 1.42, Al134 1.83"}, "bader_charges_e": {"O125": -1.65, "Al134": 2.48, "Si141": 3.15, "O152": -1.33, "sum over the atoms from the gas": -0.04}, "gap_eV": {"r²SCAN+rVV10": 4.23, "HSE06-D3(BJ)": 5.3}, "dipole_e_Å": 0.68, "other_bonds_since_the_reactants": "Al138–O144 and Al139–O160 formed, and Al104–O125 parted"}, {"state": "the path's end", "is": "a minimum", "energy_eV": -2.9, "lengths_Å": {"Si141–O125": 1.64, "O152–Al134": 1.75, "Si141–O152": 4.4}, "stiff_vibrations_per_cm": [1372, 1493, 2888, 2908], "bonded_neighbours_Å": {"O125": "Si141 1.64, Al138 1.83, Al111 1.89", "Al134": "O152 1.75, O121 1.76, O113 1.76, O132 1.78", "Si141": "O168 1.61, O125 1.64, O160 1.66, O144 1.71, Al138 2.63", "O152": "C151 1.40, Al134 1.75"}, "bader_charges_e": {"O125": -1.66, "Al134": 2.48, "Si141": 3.2, "O152": -1.37, "sum over the atoms from the gas": -0.05}, "gap_eV": {"r²SCAN+rVV10": 4.29, "HSE06-D3(BJ)": 4.99}, "other_bonds_since_the_reactants": "Al138–O144 and Al139–O160 formed, and Al104–O125 parted"}]}, "structures": {"about": "Positions in Å of the reacting groups and the atoms that hold them, with the vacuum along +z. The slab is periodic in its plane, so two bonded atoms may be printed a cell apart. The minima and saddles are r²SCAN+rVV10's.", "the path's start": "Al111 8.07 1.56 11.77; O113 15.01 2.00 12.61; O121 13.17 4.23 12.59; O125 9.43 1.15 13.14; O132 12.11 1.55 12.56; Al134 13.44 2.58 12.90; Al138 9.87 -0.63 13.21; Al139 8.98 4.08 13.05; Si141 9.52 1.54 14.81; C142 10.74 -2.38 15.87; C143 10.90 -0.88 15.87; O144 9.95 -0.29 14.96; H145 10.94 -2.79 14.87; H146 9.72 -2.67 16.16; H147 11.45 -2.83 16.57; H148 11.91 -0.59 15.56; H149 10.72 -0.45 16.86; C150 13.25 2.54 15.39; C151 11.79 2.98 15.48; O152 10.98 1.83 15.55; H153 13.92 3.36 15.09; H154 13.63 2.17 16.34; H155 13.34 1.65 14.74; H156 11.65 3.60 16.37; H157 11.53 3.60 14.61; C158 7.28 4.40 15.84; C159 8.75 4.06 15.88; O160 9.15 3.33 14.70; H161 7.04 5.01 14.96; H162 6.68 3.49 15.81; H163 7.01 4.97 16.74; H164 9.36 4.97 15.91; H165 8.99 3.45 16.75; C166 6.48 -0.36 15.75; C167 7.64 0.29 16.47; O168 8.17 1.37 15.72; H169 6.03 -1.15 16.37; H170 5.69 0.38 15.56; H171 6.79 -0.79 14.80; H172 7.31 0.71 17.43; H173 8.41 -0.46 16.69", "the saddle": "Al111 8.04 1.58 11.76; O113 14.85 2.02 12.66; O121 13.16 4.19 12.57; O125 9.39 1.16 13.11; O132 12.06 1.50 12.46; Al134 13.24 2.56 13.19; Al138 9.97 -0.57 13.15; Al139 9.04 4.09 12.99; Si141 9.82 1.66 14.64; C142 11.73 -1.80 15.70; C143 11.83 -0.31 15.49; O144 10.65 0.15 14.76; H145 11.72 -2.33 14.74; H146 10.84 -2.07 16.27; H147 12.61 -2.14 16.26; H148 12.70 -0.04 14.90; H149 11.86 0.25 16.43; C150 14.01 3.94 15.88; C151 12.54 3.60 15.69; O152 12.37 2.50 14.80; H153 14.12 4.76 16.60; H154 14.56 3.07 16.26; H155 14.47 4.26 14.94; H156 12.08 3.35 16.66; H157 12.02 4.48 15.29; C158 7.63 4.35 15.81; C159 9.12 4.11 15.86; O160 9.56 3.35 14.67; H161 7.33 4.91 14.92; H162 7.09 3.41 15.83; H163 7.34 4.94 16.69; H164 9.69 5.04 15.81; H165 9.42 3.55 16.74; C166 7.33 -0.48 15.93; C167 8.47 0.24 16.61; O168 8.83 1.43 15.91; H169 7.04 -1.36 16.51; H170 6.45 0.18 15.86; H171 7.58 -0.80 14.91; H172 8.19 0.56 17.62; H173 9.34 -0.42 16.71", "the path's end": "Al111 8.01 1.57 11.65; O113 14.94 2.01 12.59; O121 13.19 4.19 12.56; O125 9.34 1.11 12.90; O132 12.11 1.55 12.55; Al134 13.40 2.58 13.23; Al138 9.94 -0.61 13.15; Al139 9.01 4.09 13.00; Si141 9.01 1.48 14.46; C142 11.71 -1.22 15.96; C143 11.17 0.18 15.87; O144 10.03 0.19 14.92; H145 12.05 -1.57 14.98; H146 10.95 -1.91 16.34; H147 12.56 -1.22 16.65; H148 11.91 0.90 15.49; H149 10.77 0.53 16.82; C150 13.87 4.74 15.90; C151 12.77 3.72 15.66; O152 13.24 2.59 14.97; H153 13.49 5.60 16.47; H154 14.69 4.28 16.46; H155 14.26 5.10 14.94; H156 12.35 3.39 16.63; H157 11.95 4.21 15.11; C158 7.62 4.48 15.81; C159 8.89 3.71 16.03; O160 9.32 3.08 14.77; H161 7.75 5.29 15.08; H162 6.82 3.82 15.45; H163 7.30 4.94 16.76; H164 9.73 4.35 16.32; H165 8.77 2.92 16.78; C166 5.66 0.05 15.98; C167 7.10 -0.10 15.57; O168 7.64 1.21 15.25; H169 5.26 -0.91 16.31; H170 5.55 0.78 16.79; H171 5.02 0.38 15.15; H172 7.69 -0.52 16.39; H173 7.19 -0.76 14.70"}, "notes_on_the_results": {"doubts": ["Intermediate 1 lies 0.41 eV above the path's start. No path up to it was converged, so a higher saddle may lie there."]}, "run_times": ["search for the step's paths with the learned potential PET-MAD and D3(BJ) (173 atoms): 7,800 s on 16 vCPUs (Intel Xeon).", "first guesses at the step's saddles with the learned potential PET-MAD and D3(BJ) (173 atoms): 874 s on 16 vCPUs (AMD EPYC).", "searches for saddles and their ends with a learned potential, and not DFT, 3 runs (173 atoms): 53 to 816 s each on one shared H100.", "turning groups about their bonds, with no energies: 3 s on 4 vCPUs (AMD EPYC).", "relaxations with a learned potential, and not DFT, 2 runs (173 atoms): 45 to 57 s each on one shared H100.", "checks of the proposed structures with the learned potential PET-MAD and D3(BJ), 2 runs (173 atoms): 30 to 1,681 s each on 8 vCPUs (Intel Xeon).", "r²SCAN+rVV10 relaxation in VASP, with the learned potential PET-MAD choosing the steps, 9 runs (140 to 173 atoms): 383 to 1,308 s each on 32 vCPUs (AMD EPYC, Intel Xeon).", "r²SCAN+rVV10 single point in VASP, after a rough start in RPBE, 13 runs (140 to 173 atoms): 331 to 580 s each on 32 vCPUs (AMD EPYC, Intel Xeon).", "r²SCAN+rVV10 relaxation of a molecule in VASP, with the learned potential PET-MAD choosing the steps (33 atoms): 3,271 s on 8 vCPUs (AMD EPYC).", "r²SCAN+rVV10 single point of a molecule in VASP, after a rough start in RPBE (33 atoms): 321 s on 8 vCPUs (AMD EPYC).", "r²SCAN+rVV10 search for saddles and their ends in VASP, with the learned potential PET-MAD choosing the steps (173 atoms): 42,226 s on 32 vCPUs (AMD EPYC).", "search for the lowest product with the learned potential PET-MAD and D3(BJ) (173 atoms): 906 s on 16 vCPUs (AMD EPYC).", "rev-vdW-DF2 single point in VASP, after a rough start in RPBE, 5 runs (140 to 173 atoms): 230 to 520 s each on 16 vCPUs (AMD EPYC, Intel Xeon).", "RPBE single point in VASP, after a rough start in RPBE, 5 runs (140 to 173 atoms): 179 to 394 s each on 16 vCPUs (AMD EPYC, Intel Xeon).", "HSE06-D3(BJ) single point in VASP, after a rough start in RPBE, 5 runs (140 to 173 atoms): 664 to 1,683 s each on 32 vCPUs (AMD EPYC, Intel Xeon).", "rev-vdW-DF2 single point of a molecule in VASP, after a rough start in RPBE (33 atoms): 162 s on 8 vCPUs (AMD EPYC).", "RPBE single point of a molecule in VASP, after a rough start in RPBE (33 atoms): 98 s on 8 vCPUs (AMD EPYC).", "HSE06-D3(BJ) single point of a molecule in VASP, after a rough start in RPBE (33 atoms): 157 s on 8 vCPUs (AMD EPYC).", "r²SCAN+rVV10 force constants by finite differences in VASP, 4 runs (140 to 173 atoms): 5,363 to 13,654 s each on 32 vCPUs (AMD EPYC, Intel Xeon).", "r²SCAN+rVV10 force constants by finite differences in VASP (33 atoms): 6,484 s on 8 vCPUs (AMD EPYC)."]}